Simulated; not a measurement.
{"formula": "Ba3ZnPtO6", "space_group": "R-3c", "property": "Seebeck coefficient against doping and temperature", "of": {"carriers": "holes"}, "method": {"name": "Boltzmann equation at a constant relaxation time, on HSE06's bands with spin–orbit coupling, as our own script fitted them to its levels and r²SCAN's", "program": "The DFT code and BoltzTraP2 26.3.1", "known_error": "In our only tests with gaps over 1 eV in r²SCAN, on three oxides and TiCoSb, whose gaps reach 2.2 eV, it fell short of all 14 measured coefficients, typically by a third."}, "notes": ["BoltzTraP2 interpolated the bands from 99 k-points that symmetry leaves distinct, and misses further points near the edges by about 1 meV.", "Each mass is that of one parabolic band with as many holes and the same conductivity or Seebeck coefficient.", "The values without an axis are for grains of all orientations side by side.", "While one sign of carrier conducts, the coefficient depends on how the relaxation time changes with energy, and not on its length. The second set of values has scattering in proportion to the density of states, which in doped crystals missed measurements by more, nearly always falling short, and sometimes had the wrong sign.", "The highest power factor is sought among the dopings of 10¹⁷ to 10²¹ per cm³ that give the coefficient the carriers' own sign, and leave the Fermi level within 0.5 eV of the gap.", "Doping only moves the Fermi level in the static crystal's bands, which is crude at 10²¹ per cm³. Phonon drag and polarons are left out, and whether the crystal can be so doped or so heated isn't calculated.", "The remaining notes are on the crystal's structure and ground state.", "In our tests on compounds of Rh, Ir, Pd, Pt or Au with oxygen or a halogen, the gap in r²SCAN was typically 30 to 50% narrower than HSE06's, which may itself be too wide.", "With spin–orbit coupling a gap in r²SCAN is usually too narrow, so it needn't be nearer the real one than the gap without."], "values": {"net_doping_per_cm3": [1e+18, 1e+19, 1e+20, 1e+21], "seebeck_coefficient_microvolt_per_K": {"300 K": [722, 524, 325, 124], "600 K": [754, 555, 356, 150], "900 K": [774, 575, 376, 173]}, "seebeck_coefficient_with_scattering_by_density_of_states_microvolt_per_K": {"300 K": [712, 513, 315, 117], "600 K": [749, 550, 351, 147], "900 K": [773, 574, 375, 173]}, "seebeck_coefficient_by_axis_microvolt_per_K": {"a": {"300 K": [703, 504, 305, 99], "600 K": [738, 539, 340, 135], "900 K": [766, 568, 369, 169]}, "c": {"300 K": [728, 529, 331, 130], "600 K": [757, 559, 360, 153], "900 K": [775, 577, 378, 174]}}, "conductivity_over_relaxation_time_1e18_per_ohm_m_s": {"300 K": [0.0076, 0.076, 0.76, 6.9], "600 K": [0.0056, 0.056, 0.56, 5.0], "900 K": [0.0041, 0.041, 0.41, 3.6]}, "conductivity_over_relaxation_time_by_axis_1e18_per_ohm_m_s": {"a": {"300 K": [0.0025, 0.025, 0.24, 2.0], "600 K": [0.0016, 0.015, 0.15, 1.3], "900 K": [0.0011, 0.011, 0.11, 0.91]}, "c": {"300 K": [0.018, 0.18, 1.8, 17], "600 K": [0.014, 0.14, 1.4, 12], "900 K": [0.01, 0.1, 1.0, 9.1]}}, "fermi_level_below_the_valence_band_top_eV": {"300 K": [-0.17, -0.11, -0.05, 0.03], "600 K": [-0.38, -0.26, -0.14, 0.0], "900 K": [-0.6, -0.42, -0.24, -0.05]}, "conductivity_mass_in_electron_masses": {"300 K": [3.7, 3.7, 3.7, 4.1], "600 K": [5.0, 5.0, 5.1, 5.7], "900 K": [6.8, 6.8, 6.9, 7.7]}, "seebeck_mass_in_electron_masses": {"300 K": [5.9, 5.9, 5.8, 4.7], "600 K": [3.8, 3.8, 3.7, 3.1], "900 K": [2.9, 2.9, 2.9, 2.5]}, "highest_power_factor_over_relaxation_time_1e10_W_per_m_K2_s": {"300 K": 13, "600 K": 12, "900 K": 11}, "doping_at_that_power_factor_per_cm3": {"300 K": 5e+20, "600 K": 6e+20, "900 K": 7e+20}, "seebeck_coefficient_at_that_power_factor_microvolt_per_K": {"300 K": 185, "600 K": 197, "900 K": 201}, "gap_of_these_bands_eV": 4.2}, "structure": {"cell": {"a": 10.118, "c": 11.49}, "sites": [["Ba", "18e", 0.3621, 0, 0.25], ["Zn", "6a", 0, 0, 0.25], ["Pt", "6b", 0, 0, 0], ["O", "36f", 0.0161, 0.1619, 0.3856]], "relaxed_in": "r²SCAN", "starting_structure": "a guess, made by putting other elements into another crystal's structure, and relaxing or resizing it with learned potentials"}, "ground_state": {"method": "r²SCAN", "program": "dft", "energy_above_hull_meV_per_atom": 0, "magnetic_order": "none"}, "notes_on_the_results": {"notes": ["The bands are r²SCAN's, corrected by a fit to HSE06's own levels at 48 k-points. Near the edges the fit misses a point that is left out of it by about 8 meV, on average.", "The bands have a gap of 4.20 eV, against a gap of 2.90 eV in r²SCAN with spin–orbit coupling.", "Within 0.3 eV of their top, the valence bands have maxima at the zone-boundary point k = (0.5, 0.5, 0) (one valley) and at a point near k = (0, 0.02, 0.98) (2 valleys, 0.30 eV lower). Here k is in the reciprocal axes of the conventional cell. Valleys with a barrier of under 15 meV between them count as one."]}, "run_times": {"this_property": ["r²SCAN+SOC single point with band energies, 4 runs (22 atoms, 32 k-points): from 22 s (bands at 6 k-points) to 54 s (bands at 60 k-points) on 16 vCPUs, summing to 2.3 min.", "Gaussian-process model of a hybrid's correction to the bands, 4 runs: 1 to 3 s each on 4 vCPUs (AMD EPYC), summing to 8 s.", "HSE06+SOC single point with band energies, 7 runs (22 atoms, 3×3×3 k-mesh, bands at 6 k-points, light settings): 2.1 to 4.9 min each on 32 vCPUs (Intel Xeon), summing to 23 min.", "BoltzTraP2, band interpolation and Boltzmann transport (22 atoms, 17 bands, 99 irreducible k-points): 7 s on 4 vCPUs (AMD EPYC).", "BoltzTraP2, band interpolation and search for valleys (22 atoms, 17 bands, 99 irreducible k-points): 3 s on 4 vCPUs (AMD EPYC).", "Together these used 13 vCPU-hours."]}}